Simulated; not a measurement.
{"formula": "Cs3Sr2I2Cl5", "space_group": "I4/mmm", "property": "relaxed structure and formation energy", "method": {"name": "r²SCAN+rVV10", "program": "dft"}, "notes": ["A learned potential took the relaxation's first steps, and DFT finished it. No distortion of lower symmetry was looked for, except any that an order of spins or orbitals brings, so the crystal may be unstable against one.", "The values with spin–orbit coupling rest on a further run, with no atom moved. All the others leave it out.", "The hull is built from a list of measured and predicted phases of these elements, in the same method. Most of those were relaxed by a learned potential and then loosely by DFT, which in a few left the potential's cell as it was.", "A label such as Cs1 counts that element's sites, in the structure's order.", "The formation energy is relative to bcc Cs, fcc Sr (ferromagnetic in r²SCAN+rVV10, unlike the real metal; the moments lower that metal by about 8 meV per Sr atom), solid I₂ and Cl₂ molecules.", "Our list of phases has no other structure of this formula, so none was compared.", "The gap of a halide in r²SCAN+rVV10 is typically 25 to 35% too narrow, by our tests.", "With spin–orbit coupling a gap in r²SCAN+rVV10 is usually too narrow, so it needn't be nearer the real one than the gap without."], "values": {"formation_energy_eV_per_atom": -2.438, "energy_above_hull_meV_per_atom": 33, "cohesive_energy_eV_per_atom": 3.75, "band_gap_eV": 4.78, "gap_is_direct": true, "least_direct_gap_eV": 4.78, "density_g_per_cm3": 3.5, "volume_Å3_per_atom": 39.73, "magnetic_order": "none", "formation_energy_with_spin_orbit_eV_per_atom": -2.434, "band_gap_with_spin_orbit_eV": 4.48, "least_direct_gap_with_spin_orbit_eV": 4.48, "dimensions_of_bonding": 3, "is_polar": false, "nearest_neighbours_Å": {"Sr–Cl": 2.81, "Sr–I": 3.23, "Cs–Cl": 3.78}, "neighbours": {"Cs1": "12 Cl (8 at 3.90 and 4 at 3.98 Å) [CsCl₁₂ cuboctahedron]", "Cs2": "4 Cl at 3.78 Å and 5 I (1 at 3.80 and 4 at 4.06 Å)", "Sr": "5 Cl (4 at 2.81 and 1 at 2.82 Å) and 1 I at 3.23 Å [SrCl₅I octahedron]", "I": "1 Sr at 3.23 Å and 5 Cs (1 at 3.80 and 4 at 4.06 Å)", "Cl1": "2 Sr at 2.82 Å (180° apart) and 4 Cs at 3.98 Å", "Cl2": "2 Sr at 2.81 Å (175° apart) and 4 Cs (2 at 3.78 and 2 at 3.90 Å)"}, "lowest_mixture_of_other_formulas": [{"formula": "CsSr2Cl5", "space_group": "P2_1/c", "share_of_atoms": 0.667, "formation_energy_eV_per_atom": -2.806, "structure_is_by_analogy": true}, {"formula": "CsI", "space_group": "Pm-3m", "share_of_atoms": 0.333, "formation_energy_eV_per_atom": -1.802, "structure_is_from": "the Materials Project"}], "energy_above_that_mixture_meV_per_atom": 33}, "structure": {"cell": {"a": 5.622, "c": 30.171}, "sites": [["Cs", "2a", 0, 0, 0], ["Cs", "4e", 0, 0, 0.1737], ["Sr", "4e", 0, 0, 0.4065], ["I", "4e", 0, 0, 0.2996], ["Cl", "2b", 0, 0, 0.5], ["Cl", "8g", 0, 0.5, 0.0897]], "relaxed_in": "r²SCAN+rVV10", "before_relaxation": {"source": "a calculated one from the Alexandria database", "space_group": "I4/mmm", "cell": {"a": 5.729, "c": 31.082}, "sites": [["Cs", "2a", 0, 0, 0], ["Cs", "4e", 0, 0, 0.1764], ["Sr", "4e", 0, 0, 0.4077], ["I", "4e", 0, 0, 0.302], ["Cl", "2b", 0, 0, 0.5], ["Cl", "8g", 0, 0.5, 0.0905]]}}, "notes_on_the_results": {"notes": ["Through its 1 I and 5 Cl, Sr shares corners with 5 Sr (Sr–Cl–Sr 175 to 180°). That count leaves out Cs.", "No moments survive from a start with parallel spins.", "The band gap is direct, at Γ."], "on_the_method": {"known_error": "On compounds with a large volume per atom in our tests, it missed measured formation enthalpies by 0.06 eV per atom and volumes by 1.7% on average. Its competing phases and elements may have used any of our builds. Put on one zero, their energies agreed within 0.13 meV per atom in nine of ten, but about one magnetic run in fifty ended in another state."}}, "run_times": {"relaxation_and_ground_state": ["The learned potential PET-MAD, first guess at the structure, which DFT may not use (12 atoms): 6 s on 4 vCPUs (AMD EPYC).", "r²SCAN+rVV10 single point, 2 runs (12 atoms, 25 k-points): 9 s and 16 s (spin-polarised) on 4 vCPUs (Intel Xeon).", "r²SCAN+rVV10 relaxation (12 atoms, 25 k-points, 7 steps): 26 s on 4 vCPUs (Intel Xeon).", "r²SCAN+rVV10 relaxation (12 atoms, 100 k-points, 2 steps): 6 s on 16 vCPUs (Intel Xeon).", "r²SCAN+rVV10 single point with band energies (12 atoms, 25 k-points, bands at 29 k-points): 6 s on 16 vCPUs (Intel Xeon).", "r²SCAN+rVV10 single point with band energies (12 atoms, 25 k-points, bands at 3 k-points): 11 s on 4 vCPUs (Intel Xeon).", "r²SCAN+rVV10+SOC single point with band energies, 2 runs (12 atoms, 25 k-points): 10 s (bands at 8 k-points) and 14 s (with a search for the band edges over many further k-points) on 16 vCPUs (Intel Xeon).", "Together these used 14 vCPU-minutes."]}}